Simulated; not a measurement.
{"formula": "OsCl4", "space_group": "Cmmm", "property": "relaxed structure and formation energy", "method": {"name": "r²SCAN+rVV10", "program": "dft", "known_error": "On crystals of molecules or chains in our tests, it missed measured formation enthalpies by 0.07 eV per atom and volumes by 3% on average. Its competing phases and elements may have used one too. Put on one zero, their energies agreed within 0.13 meV per atom in nine of ten, but about one magnetic run in fifty ended in another state."}, "notes": ["The values with spin–orbit coupling rest on a further run, with no atom moved and the spins started along c. All the others leave it out.", "The hull is built from a list of measured and predicted phases of these elements, in the same method. Most of those were relaxed by a learned potential and then loosely by DFT, which in a few left the potential's cell as it was.", "In our tests the cohesive energies of 22 transition metals missed by 0.4 eV per atom on average, and a compound carries its elements' errors in proportion.", "A label such as Cl1 counts that element's sites, in the structure's order.", "The formation energy is relative to hcp Os and Cl₂ molecules.", "Its gap is called direct or indirect in the zone of the magnetic cell, which is twice as large as the crystal's primitive cell and folds its bands.", "Without a U, the gap in r²SCAN+rVV10 of a compound with moments on an open d shell can be several times too narrow.", "The magnetic orders were compared without spin–orbit coupling, which is strong on Os, and can change which is lowest.", "r²SCAN+rVV10 can choose the wrong magnetic order, or give one to a crystal that really has none."], "caution": "Some of these results are doubtful; see the notes after them.", "values": {"formation_energy_eV_per_atom": -0.676, "energy_above_hull_meV_per_atom": 0, "cohesive_energy_eV_per_atom": 3.45, "band_gap_eV": 0.91, "gap_is_direct": false, "least_direct_gap_eV": 1.0, "density_g_per_cm3": 4.74, "volume_Å3_per_atom": 23.28, "magnetic_order": "antiferromagnetic", "kind_of_order_is_decided_in_this_method": true, "net_moment_μB_per_formula_unit": 0.0, "formation_energy_with_spin_orbit_eV_per_atom": -0.686, "band_gap_with_spin_orbit_eV": 0.9, "dimensions_of_bonding": 1, "is_polar": false, "nearest_neighbours_Å": {"Os–Cl": 2.26}, "neighbours": {"Os": "6 Cl (2 at 2.26 and 4 at 2.38 Å) [OsCl₆ octahedron, angles 82 to 98°]", "Cl1": "1 Os at 2.26 Å", "Cl2": "2 Os at 2.38 Å (98° apart)"}, "shortest_distances_of_other_pairs_Å": {"Os–Os": 3.58}, "lowest_mixture_of_other_formulas": [{"formula": "OsCl5", "space_group": "P-1", "share_of_atoms": 0.96, "formation_energy_eV_per_atom": -0.674, "structure_is_from": "OQMD"}, {"formula": "Os", "share_of_atoms": 0.04}], "energy_above_that_mixture_meV_per_atom": -29}, "measured": ["Measured on OsCl4 (cubic, P4332): density 4.38 g/cm³.", "Measured on OsCl4 (phase not stated): density 4.38 g/cm³ (293 K).", "Measured on OsCl4 (phase not stated): formation enthalpy -60.9 kcal/mol (298 K).", "Measured on OsCl4 (phase not stated): formation enthalpy -255 kJ/mol (298 K)."], "structure": {"cell": {"a": 7.949, "b": 8.169, "c": 3.585}, "sites": [["Os", "2a", 0, 0, 0], ["Cl", "4g", 0.2846, 0, 0], ["Cl", "4j", 0, 0.1911, 0.5]], "relaxed_in": "r²SCAN+rVV10", "before_relaxation": {"source": "a calculated one from the Materials Project", "space_group": "Cmmm", "cell": {"a": 8.1, "b": 8.617, "c": 3.604}, "sites": [["Os", "2a", 0, 0, 0], ["Cl", "4g", 0.2797, 0, 0], ["Cl", "4j", 0, 0.1815, 0.5]]}}, "notes_on_the_results": {"notes": ["DFT reaches this structure both by itself and after a learned potential has taken the relaxation's first steps. No distortion of lower symmetry was looked for, except any that an order of spins or orbitals brings, so the crystal may be unstable against one.", "In a separate calculation of its elastic constants at 0 K, a strain lowered the structure's energy, so it came out mechanically unstable. These values are for it undistorted.", "Through its 6 Cl, Os shares edges with 2 Os.", "The strongest bonds, judged by their lengths, form chains, and the shortest contact between those is Cl–Cl at 3.42 Å.", "Learned potentials relaxed some other structures of this formula and put them higher, and DFT didn't calculate them, so one may still be lower. The nearest are in space groups P2/c and Pbca, and are estimated to lie about 35 and 45 meV per atom higher.", "The relaxed crystal is itself among the listed phases, one from the Materials Project, and the Materials Project or the COD lists a sample in its space group.", "By the formula's charges, its Os has four 5d electrons, and in an octahedron spin–orbit coupling usually leaves such an ion with no moment (J = 0). So the real crystal may well have no moments on Os, and no order of them. In our tests K₂OsBr₆ and Ba₂YIrO₆ kept their moments even with the coupling, though both are really non-magnetic (Warzanowski et al., doi:10.1103/PhysRevB.108.125120, 2023; and Hammerath et al., arXiv:1707.06027, 2017)."]}, "run_times": {"relaxation_and_ground_state": ["r²SCAN+rVV10 single point, 13 runs: from 6 s (5 atoms, 168 k-points, light settings) to 15 s (5 atoms, 384 k-points, spin-polarised) on 4 vCPUs, summing to 1.9 min.", "r²SCAN+rVV10 single point, 4 runs (spin-polarised, light settings): from 5 s (10 atoms, 80 k-points) to 6 s (10 atoms, 90 k-points) on 16 vCPUs (AMD EPYC), summing to 23 s.", "r²SCAN+rVV10 relaxation, 5 runs (spin-polarised): from 5 s (5 atoms, 168 k-points, 2 steps) to 15 s (5 atoms, 168 k-points, 10 steps) on 16 vCPUs, summing to 43 s.", "r²SCAN+rVV10 relaxation (5 atoms, 72 k-points, spin-polarised, 5 steps): 12 s on 4 vCPUs (AMD EPYC).", "r²SCAN+rVV10 single point with band energies, 3 runs (10 atoms, 192 k-points, spin-polarised): from 9 s (bands at 17 k-points) to 14 s (bands at 131 k-points) on 16 vCPUs (AMD EPYC), summing to 33 s.", "r²SCAN+rVV10 single point with band energies (10 atoms, 60 k-points, bands at 15 k-points, spin-polarised): 13 s on 4 vCPUs (AMD EPYC).", "r²SCAN+rVV10+SOC single point with band energies (10 atoms, 60 k-points, bands at 15 k-points): 46 s on 16 vCPUs (AMD EPYC).", "Together these used 48 vCPU-minutes."]}}